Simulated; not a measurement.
{"film": "amorphous InGaZnO₄ of low density (4.75 g/cm³)", "defect": "one H in an oxygen vacancy", "series": "Single H atoms in oxygen vacancies in amorphous InGaZnO₄ of low density (4.75 g/cm³), from site to site", "method": "Plane-wave PAW DFT in our DFT code, at the one k-point (¼, ¼, ¼) and at the film's own fixed lattice. r²SCAN found the structures, with the middle of a smooth cutoff at 330 eV in the searches and then at 540 eV. HSE06, DD-PBE0 and HISS are single points at those structures, at 510 eV. DD-PBE0 has 1/ε∞ = 0.337 of exact exchange, by the film's calculated ε∞, and HISS is a double range-separated hybrid. An even number of electrons was relaxed without spin, and then tested for a lower magnetic state in r²SCAN, but in the hybrids only at saddles with a narrow gap. \"HSE06, relaxed\" is no single point, but has each structure converged again in HSE06. At each charge DFT relaxed starting structures about the site, and for a full shell that stayed there a learned potential proposed more. The lowest form at the site was taken, which needn't be the lowest in the cell. Where hops were searched, it then settled, step by step, into any lower minimum that it reaches with its electrons kept, either over less than 0.2 eV or, if that minimum is no hop away, by a way no higher than its lowest hop. Values are for the settled form unless they say otherwise. Only forms with the H on metal were searched, and a hydroxyl beside trapped electrons may lie lower. Further electrons count as the defect's if a metal within 4.2 Å of the H has a good share of them, so their trap may be a new bond beside it. Some starts at −1 moved metals or an O by 1 to 3 Å to make room for one, and how fast such a form arises is unknown. The learned potential followed up only the first round of those starts, and only where that gave a new or lower form. A formation energy has the Fermi level at the conduction edge, counts O from ½O₂ and H from ½H₂ at rest, and has Kumagai and Oba's correction for a charge's images. A level (q/q′) is the Fermi level at which those charges tie. Levels are counted from the same method's conduction edge in the perfect cell, with its atoms at rest, so a negative one is in the gap and a positive one in the band. That edge is at Γ, from a 2×2×2 mesh. Electrons that spread over more than a quarter of the atoms are the band's, and give no value. Atoms' shares and charges, lengths and harmonic wavenumbers are r²SCAN's. A free energy adds the ideal gas and three modes for each atom that comes or goes, and no other change in the film's vibrations or edges. To see whether the glass itself had relaxed, each full shell's form was undone, with any missing O put back in the best of up to 25 holes. A form one hop away wasn't, and may include such a gain. It's the end of one of the lowest few hops, and others may end lower. In, Ga and Zn count as bonded to O within 2.65, 2.35 and 2.5 Å, and to H within 2.45, 2.2 and 2.25. A bond to O is broken or made if it passes that by 0.15 Å on both sides. Coordinates are in Å from the O, the vacant site, the H or the middle of two H.", "film's_making": "The film is modelled by 8 cubic, periodic and stoichiometric cells of 168 atoms, with no surface and no hydrogen of their own. A learned potential cooled each from a melt, at 10 K/ps from 1,900 to 700 K, in a swollen box that it then released, which left it less dense, with wider voids. r²SCAN relaxed the cells to zero pressure, though a cube keeps a shear stress of about 1 GPa, and aged them: it put a vacancy (neutral, and +2) or a proton at each O, or a hydride beside each metal atom, relaxed, undid that and relaxed again, and kept any form that was over 0.04 eV lower with no O–O or metal–metal bond. A wider search can still find lower ones. A sputtered or ALD film isn't made so, and its structure may differ.", "known_errors": "At 34 sites r²SCAN's search was repeated with twice the effort and another seed. Of their 60 forms, 49 kept their energy within 0.05 eV. Seven came out lower, by up to 0.4 eV (about 30% of r²SCAN's gap), and four higher, by up to 0.75. Forms in five compositions were relaxed again in cells eight times as large, in r²SCAN at the lower cutoff and with no new search. Some bare vacancies then gave their electrons to the band, and fell by 0.4 to 1.5 eV (30% of r²SCAN's gap or more), so the small cell can hold forms that a film wouldn't. They were all three neutral ones whose filled level lay within 0.3 eV of the conduction edge, three of 13 from there to 0.7, and seven of nine at +1 within 0.6, but none of 13 deeper forms. With electrons kept at the defect, 39 levels moved by 0.05 eV (root mean square; 4% of that gap), and 81 formation energies by 0.06, but 20 others, in which more than five atoms move over 0.5 Å, by 0.18 (15%). At the same structures, 16 r²SCAN levels differed in VASP by 0.04 eV, and 40 formation energies by 0.07 (root mean squares; 3 and 5% of the gap). From each method's conduction edge, 29 levels lay on average 0.57 eV higher in r²SCAN than in the RPA with G₀W₀'s edge, and 0.40 higher in HSE06 (19 and 14% of G₀W₀'s gap). DD-PBE0's and HISS's differed from the RPA's by 2 and 5% of it (root mean squares), though their gaps are 17% wider. Those tests were made before starts that rearrange the film were added at −1. With about twice the starts, that form's energy then stayed within 0.05 eV at 11 of 16 sites, fell at two, by up to 0.7 eV (about half of r²SCAN's gap), and rose at three, by up to 0.5. In cells eight times as large, 20 forms with two electrons trapped beside one H were relaxed again too. Five of the nine whose filled level lay over r²SCAN's conduction edge or within 0.3 eV of it gave them to the band, but none of 11 deeper ones. With their electrons kept, their levels moved by 0.05 eV (root mean square; 3% of r²SCAN's gap). ", "lab_check": "We found no measured thermodynamic level or formation energy of this defect in an amorphous film, so those and their trends with composition are unchecked. In crystalline ZnO, r²SCAN makes H on an O site a shallow donor, as is observed. Five of hydrogen's harmonic wavenumbers in crystalline ZnO and In₂O₃ were 5.3% from measured ones in r²SCAN (root mean square, with the stretches' anharmonicity taken out), which just misses our bar of 5%. This defect's two were 8% low and 5% high. HSE06's gap of amorphous InGaZnO₄ is 21% under measured ones, and DD-PBE0's and HISS's are 8 to 9% over.", "cell": {"atoms": "In24 Ga24 Zn24 O96", "side_Å": 13.71, "film's_density_g/cm³": 4.75}, "site": "cell 4, site 149 (InGaZn), an O that was chosen at random, apart from its cell's others", "that_O_in_the_perfect_film": {"its_metals_(and_how_many_O_each_has)": "Ga at 1.85 Å (4 O), Zn at 1.87 Å (4 O), In at 2.12 Å (5 O)", "Bader_charge_e": -1.29, "electron's_potential_energy_over_the_mean_at_O_eV": -0.6, "atoms_within_3.5_Å_xyz": "O 0.00 0.00 0.00; Ga -0.55 -0.48 -1.70; Zn -0.88 0.90 1.38; In 1.63 -0.88 1.03; O 1.02 -0.94 -2.51; O 0.40 -2.71 1.02; O -1.67 0.57 -2.60; O -1.73 -2.03 -1.84; O -2.22 -0.13 2.45; O 0.23 0.84 3.21; Ga 2.71 -0.82 -1.81; O 2.85 0.68 1.74; O 2.79 -2.03 -0.35; Zn -1.02 -3.32 -0.33"}, "cell's_gap_eV": {"r²SCAN": 1.08, "HSE06": 2.24, "DD-PBE0": 3.78, "HISS": 3.04, "HSE06, relaxed": 2.31}, "calculated_static_permittivity_in_the_correction": 8.0, "charges": [{"charge": "+1", "starting_structures": "28, of which 1 went to another place or bonding", "hydrogen_is": "H on metal", "hydrogen": [{"nearest_O_Å": 2.843, "its_metals": "Ga at 1.68 Å (3 O), Zn at 1.69 Å (3 O)", "Bader_charge_e": -0.43}], "from_the_chosen_site_Å": 0.61, "film's_change": {"furthest_move": "Zn by 2.48 Å", "move_over_0.5_Å": "1 Zn, 1 In and 4 O", "bonds_broken": "1 In–O and 1 Zn–O", "bonds_made": "2 In–O and 2 Zn–O"}, "atoms_within_3.5_Å_xyz": "H 0.00 0.00 0.00; Ga -0.19 -0.52 -1.58; Zn -0.19 0.76 1.50; O 0.68 -2.65 0.78; O 1.40 -0.95 -2.33; O -1.18 0.60 -2.56; O -1.61 -0.08 2.58; O -1.29 -2.05 -1.84; O -0.32 2.62 1.65", "H's_wavenumbers_cm⁻¹": [1708, 616, 528], "formation_energy_eV": {"r²SCAN": 2.94, "HSE06": 3.09, "DD-PBE0": 3.81, "HISS": 3.7, "HSE06, relaxed": 3.11}, "of_which_the_images'_correction_in_r²SCAN_eV": 0.11, "a_lower_form_one_hop_away": {"hop": "from H on metal to a hydroxyl", "barrier_in_r²SCAN_eV": 0.75, "formation_energy_eV": {"r²SCAN": 2.57, "HSE06": 2.72, "DD-PBE0": 3.51, "HISS": 3.45, "HSE06, relaxed": 2.75}}, "to_add_for_a_free_energy_eV": {"note": "Those two gases can't be in equilibrium together. In H₂, water sets a far lower potential for O, which wasn't calculated."}}, {"charge": "0", "starting_structures": "12, of which 2 gave electrons to the conduction band", "hydrogen_is": "H on metal", "hydrogen": [{"nearest_O_Å": 2.802, "its_metals": "Zn at 1.77 Å (3 O), In at 1.88 Å (4 O)", "Bader_charge_e": -0.45}], "trapped_electrons": {"of_the_highest_filled_level": "In with 4 O has 40% (and gains 0.55 e), Zn with 3 O has 5% (and gains 0.04 e)", "closest_of_those_metals": "In–Zn at 3.64 Å, against 3.66 in the perfect film"}, "from_the_chosen_site_Å": 1.08, "film's_change": {"furthest_move": "O by 3.47 Å", "move_over_0.5_Å": "6 O, 3 Zn and 2 In", "bonds_broken": "2 In–O and 5 Zn–O", "bonds_made": "2 In–O, 1 Ga–O and 5 Zn–O"}, "trapped_electrons'_Kohn–Sham_level_eV": {"r²SCAN": -0.37, "HSE06": -0.9, "DD-PBE0": -2.2, "HISS": -1.39, "HSE06, relaxed": -0.94}, "formation_energy_eV": {"r²SCAN": 3.35, "HSE06": 3.33, "DD-PBE0": 3.48, "HISS": 3.72, "HSE06, relaxed": 3.32}}, {"charge": "−1", "starting_structures": "73, of which 3 gave electrons to the conduction band, 4 trapped their charge elsewhere in the film and 2 went to another place or bonding", "hydrogen_is": "H on metal", "hydrogen": [{"nearest_O_Å": 2.794, "its_metals": "Ga at 1.58 Å (3 O), Zn at 1.96 Å (3 O)", "Bader_charge_e": -0.41}], "trapped_electrons": {"of_the_highest_filled_level": "In with 4 O has 26% (and gains 0.76 e), Zn with 3 O has 16% (and gains 0.33 e)", "closest_of_those_metals": "In–Zn at 2.70 Å, against 3.09 in the perfect film"}, "from_the_chosen_site_Å": 1.09, "film's_change": {"furthest_move": "Zn by 2.35 Å", "move_over_0.5_Å": "2 Zn, 1 In and 3 O", "bonds_broken": "1 In–O and 1 Zn–O", "bonds_made": "1 In–O and 2 Zn–O"}, "atoms_within_3.5_Å_xyz": "H 0.00 0.00 0.00; Ga 0.22 -0.47 -1.49; Zn 0.77 0.77 1.62; O -0.96 -0.03 2.62; O -0.55 0.59 -2.73; O -0.86 -2.05 -1.78; O 1.83 -0.97 -2.19; O 1.12 -2.67 1.00; O 0.22 2.59 1.89; In -2.66 -1.79 -0.69; O -3.27 -0.42 0.76; Zn -0.10 -3.47 -0.27", "H's_wavenumbers_cm⁻¹": [1805, 596, 573], "trapped_electrons'_Kohn–Sham_level_eV": {"r²SCAN": -0.36, "HSE06": -0.94, "DD-PBE0": -2.19, "HISS": -1.37, "HSE06, relaxed": -1.22}, "formation_energy_eV": {"r²SCAN": 3.53, "HSE06": 3.22, "DD-PBE0": 2.79, "HISS": 3.35, "HSE06, relaxed": 3.16}, "of_which_the_images'_correction_in_r²SCAN_eV": 0.19, "to_add_for_a_free_energy_eV": {"note": "Those two gases can't be in equilibrium together. In H₂, water sets a far lower potential for O, which wasn't calculated."}}], "level_(+1/−1)_from_the_conduction_edge_eV": {"r²SCAN": 0.3, "HSE06": 0.07, "DD-PBE0": -0.51, "HISS": -0.18, "HSE06, relaxed": 0.03}, "that_level_with_the_lower_forms_one_hop_away_eV": {"r²SCAN": 0.48, "HSE06": 0.25, "DD-PBE0": -0.36, "HISS": -0.05, "HSE06, relaxed": 0.21}, "stable_charge_at_the_conduction_edge,_before_any_hop": {"r²SCAN": "+1", "HSE06": "+1", "DD-PBE0": "−1", "HISS": "−1", "HSE06, relaxed": "+1"}, "those_methods_agree_on_it": false, "formation_energy_of_this_site's_vacancy_with_no_H,_before_any_settling_elsewhere,_by_charge_eV": {"+2": {"r²SCAN": 4.24, "HSE06": 4.46, "DD-PBE0": 5.68, "HISS": 5.25, "HSE06, relaxed": 4.51}, "0": {"r²SCAN": 3.85, "HSE06": 3.77, "DD-PBE0": 3.97, "HISS": 4.23, "HSE06, relaxed": 3.76}}, "energy_of_filling_it_from_H₂,_for_each_H,_with_electrons_at_the_conduction_edge_eV": {"from charge 0 to +1": {"r²SCAN": -0.91, "HSE06": -0.68, "DD-PBE0": -0.16, "HISS": -0.52, "HSE06, relaxed": -0.65}, "from charge +2 to +1": {"r²SCAN": -1.3, "HSE06": -1.37, "DD-PBE0": -1.88, "HISS": -1.55, "HSE06, relaxed": -1.39}}, "notes": ["At charge 0, in r²SCAN, the highest filled level lies over the conduction edge or within 0.6 eV of it, so in a larger cell the band may take its electrons."], "note_on_the_runs": "A run of rough relaxations has up to four, with the time of all and the steps of the longest.", "run_times": ["rough r²SCAN relaxations of a search, in our DFT code, 29 runs (168 atoms): 85 to 1,064 s each on 8 vCPUs (AMD EPYC, Intel Xeon).", "relaxations with a learned potential, and not DFT, 3 runs (168 atoms): 4 to 7 s each on one shared H100.", "rough r²SCAN relaxations of a search, in our DFT code, 48 runs (168 atoms): 118 to 2,859 s each on 4 vCPUs (AMD EPYC, AMD EPYC 9755, Intel Xeon).", "r²SCAN relaxation and single point, in our DFT code, 5 runs (168 atoms): 196 to 698 s each on 8 vCPUs (AMD EPYC, AMD EPYC 9755, Intel Xeon).", "single points in HSE06, DD-PBE0, HISS, with the search for lower states, in our DFT code, 4 runs (168 atoms): 44 to 132 s each on one H100.", "HSE06 relaxation and single point, in our DFT code, 4 runs (168 atoms): 27 to 49 s each on one H100.", "r²SCAN force constants by finite differences, in our DFT code, 3 runs (168 atoms): 201 to 333 s each on 8 vCPUs (AMD EPYC, AMD EPYC 9755).", "the molecule O₂ in each method, in our DFT code (2 atoms): 75 s on one H200.", "the molecule H₂ in each method, in our DFT code (2 atoms): 55 s on one H200.", "rough r²SCAN relaxations of a search, in our DFT code (168 atoms): 8 s on one H200.", "r²SCAN relaxation and single point, in our DFT code (168 atoms): 14 s on one H200.", "single points in r²SCAN, HSE06, DD-PBE0, HISS, with the search for lower states, in our DFT code (168 atoms): 135 s on one H200.", "single points in HSE06, with the search for lower states, in our DFT code (168 atoms): 42 s on one H200."]}